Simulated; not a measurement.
{"material": "MoRh₃ on AlN(0001)", "family": "contacts to nitride semiconductors", "design": {"semiconductor": "AlN", "face": "(0001)", "contact": "MoRh3"}, "name": "MoRh₃ on AlN(0001)", "semiconductor": "AlN", "semiconductor_face": "(0001)", "contact": "MoRh3", "contact_structure": "relaxed from COD 1523677", "contact_space_group": "P6_3/mmc", "spin": "none, so any magnetic order is left out", "terminating_element": null, "segregated_element": null, "method": "Periodic cells of alternating semiconductor and contact, each with two interfaces and its own orientation of the contact, which takes the strain. The learned potential PET-MAD chose each cell's endings and arrangement. Our DFT code then relaxed all but the semiconductor's middle in r²SCAN (PAW, 480 eV). A barrier joins r²SCAN's Fermi level to the bulk's HSE06 band edges through the electrostatic potential in that middle, with spin–orbit coupling in the valence edge. It is the named face's, and the interface energy is the mean of that face's and the opposite one's. The interface energy is against the bulk semiconductor and the strained contact, whose strain energy is the learned potential's, at the chemical potentials given, which are in the middle of any range that is left free, and against the pure element for any added atoms. That with no reservoir has each cell at the potentials that favour it least, of those that the two crystals allow. A relaxation has settled once its forces are under 0.12 eV/Å and the next step promises under 0.03 eV, or once they are under 0.35 eV/Å and two steps have gained under 0.03 eV.", "check_against_measurements": {"summary": "This method failed its comparison with measurements on such contacts. Against published electron barriers of 13 contacts on GaN and AlN, it was 1.16 eV off (root mean square), though studies of n-type and p-type layers differ by more than that among themselves. Within one study, the difference between two contacts was 1.00 eV off, which is worse than the 0.42 eV of predicting none. AlGaN₂, BN, most compounds and interface energies are unchecked. That comparison came before the search was made to favour stoichiometric faces, and a rerun of most of its cases was still worse than predicting none. The calculated gaps of GaN and AlN are 3.15 and 5.61 eV, against a measured 3.43 (Liu et al., MRS Proceedings) and 6.02 (Physical Review B 82, 075208, 2010). So these values are this method's, and aren't known to be a real contact's.", "properties": {}}, "notes": ["with one cell, the barrier is that of the arrangement found, and another search could give a different one", "on this polar face the barrier is rough, as the potential's slope in the semiconductor's middle is followed in a straight line to the face", "every interface is clean and at 0 K; the search lets the outer 3 to 4 Å of each crystal mix, which for a reactive metal can take up most or all of the contact, as that may be only 11 Å thick", "the search is short and can miss the lowest arrangement, and the barriers have no image lowering or band bending", "the k-mesh is shifted to leave out the zone's centre, so states at a band's very edge aren't sampled; a negative barrier means that the Fermi level lies in the band, and its size is rough", "VASP supplied the band edges' small steps from the k-mesh to the true extrema, and the spin–orbit shift", "in choosing the cells, any more or less N than a stoichiometric face has was priced at whichever end of the semiconductor's range of chemical potentials favours it least", "the search could add or remove outer atoms, so the element that meets the contact needn't be the one that usually ends this face"], "electron_barrier_eV": 3.27, "hole_barrier_eV": 2.34, "hse06_band_gap_eV": 5.61, "interface_energy_J_per_m2": 2.45, "interface_energy_with_no_reservoir_J_per_m2": 2.67, "values_are": "means over the cells", "cells_without_a_result": 0, "barrier_standard_error_eV": 0.27, "barrier_standard_error_is": "from the 0.27 eV by which such a contact's cells usually scatter", "chemical_potentials_against_the_elements_eV": {"Al": -1.63, "N": -1.63, "Mo": -0.52, "Rh": -0.17}, "cells": [{"contact_face": "(0001)", "contact_strains_percent": [-1.5, -1.5], "area_angstrom2": 25.1, "formula": "Al27Mo5N27Rh19", "electron_barrier_eV": 3.27, "hole_barrier_eV": 2.34, "interface_energy_J_per_m2": 2.45, "rough_electron_barrier_at_the_opposite_face_eV": 2.44, "k_mesh": [6, 6, 1], "largest_force_eV_per_angstrom": 0.173, "relaxation_settled": true, "thickest_mixed_layer_angstrom": 0.0, "contact_atoms": 24, "contact_atoms_over_3.6_angstrom_from_the_semiconductors": 16, "structure_from_the_learned_potential": {"lattice_angstrom": [[0.0, 5.38, 0.0], [-4.659, -2.69, 0.0], [-0.796, 2.215, 35.846]], "species": ["Mo", "Rh", "Rh", "Rh", "Rh", "Rh", "Rh", "Mo", "N", "N", "N", "Al", "Al", "Al", "N", "N", "N", "Al", "Al", "Al", "N", "N", "N", "Al", "Al", "Al", "N", "N", "N", "Al", "Al", "Al", "N", "N", "N", "Al", "Al", "Al", "N", "N", "N", "Al", "Al", "Al", "N", "N", "N", "Al", "Al", "Al", "N", "N", "N", "Al", "Al", "Al", "N", "N", "N", "Al", "Al", "Al", "Rh", "Rh", "Rh", "Rh", "Rh", "Rh", "Rh", "Mo", "Mo", "Rh", "Rh", "Rh", "Rh", "Mo", "Rh", "Rh"], "cartesian_positions_angstrom": [[-4.657, 0.895, -14.439], [-2.375, 2.222, -14.409], [-4.644, -1.743, -14.408], [-2.286, -0.487, -14.407], [-3.109, 0.812, -12.302], [-0.843, 2.287, -12.3], [-0.697, 4.966, -12.3], [-3.102, -1.791, -11.911], [-1.614, 2.726, -10.255], [-4.593, 2.719, -10.253], [-3.11, -0.076, -10.253], [-0.051, 1.818, -9.664], [-3.106, 1.731, -9.663], [-1.502, 4.509, -9.663], [-0.011, 1.798, -7.783], [-3.105, 1.78, -7.783], [-1.542, -0.891, -7.783], [-4.654, 2.691, -7.165], [-1.558, 2.692, -7.165], [-3.106, -0.007, -7.165], [-3.106, -0.003, -5.282], [0.002, -0.0, -5.282], [-1.555, 2.69, -5.282], [-0.001, 1.793, -4.672], [-1.552, 4.482, -4.672], [-3.106, 1.791, -4.672], [0.0, 1.793, -2.781], [-1.553, 4.483, -2.781], [-3.106, 1.793, -2.781], [-3.106, 0.0, -2.193], [0.0, 0.0, -2.193], [-1.553, 2.69, -2.193], [-3.106, 0.0, -0.294], [0.0, 0.0, -0.294], [-1.553, 2.69, -0.294], [0.0, 1.793, 0.294], [-1.553, 4.483, 0.294], [-3.106, 1.793, 0.294], [0.0, 1.793, 2.193], [-1.553, 4.483, 2.193], [-3.106, 1.793, 2.193], [-3.106, 0.0, 2.781], [0.0, 0.0, 2.781], [-1.553, 2.69, 2.781], [-3.107, 0.0, 4.683], [-0.0, 0.001, 4.682], [-1.552, 2.689, 4.686], [0.002, 1.792, 5.273], [-1.553, 4.485, 5.266], [-3.109, 1.794, 5.267], [-1.552, -0.893, 7.171], [-3.111, 1.795, 7.172], [-4.654, -0.899, 7.187], [-1.558, 2.694, 7.739], [-3.098, 0.008, 7.756], [-0.004, 5.373, 7.763], [-1.555, 2.687, 9.641], [-3.092, 0.016, 9.678], [-0.016, 5.369, 9.695], [-4.656, -0.884, 10.234], [-3.101, 1.81, 10.32], [-1.57, 4.456, 10.324], [-2.335, 3.111, 12.499], [-2.357, 0.433, 12.653], [-4.646, 1.752, 12.651], [-4.661, -0.917, 12.744], [-1.572, 1.741, 14.864], [-1.562, 4.464, 14.856], [-3.901, 3.103, 14.864], [-3.904, 0.448, 14.84], [-0.791, 0.415, 17.028], [-3.115, -0.934, 17.03], [-3.117, 1.77, 17.041], [-0.803, 3.107, 17.025], [-1.579, 4.45, 19.232], [-3.897, 0.418, 19.238], [-3.891, 3.097, 19.235], [-1.56, 1.773, 19.234]]}, "structure_relaxed_in_r2scan": {"lattice_angstrom": [[0.0, 5.38, 0.0], [-4.659, -2.69, 0.0], [-0.835, 2.213, 35.808]], "species": ["Mo", "Rh", "Rh", "Rh", "Rh", "Rh", "Rh", "Mo", "N", "N", "N", "Al", "Al", "Al", "N", "N", "N", "Al", "Al", "Al", "N", "N", "N", "Al", "Al", "Al", "N", "N", "N", "Al", "Al", "Al", "N", "N", "N", "Al", "Al", "Al", "N", "N", "N", "Al", "Al", "Al", "N", "N", "N", "Al", "Al", "Al", "N", "N", "N", "Al", "Al", "Al", "N", "N", "N", "Al", "Al", "Al", "Rh", "Rh", "Rh", "Rh", "Rh", "Rh", "Rh", "Mo", "Mo", "Rh", "Rh", "Rh", "Rh", "Mo", "Rh", "Rh"], "cartesian_positions_angstrom": [[-4.666, 0.903, -14.375], [-2.384, 2.246, -14.345], [-4.647, -1.74, -14.341], [-2.306, -0.47, -14.348], [-3.115, 0.827, -12.264], [-0.846, 2.289, -12.253], [-0.711, 4.971, -12.261], [-3.114, -1.776, -12.04], [-1.591, 2.717, -10.222], [-4.619, 2.71, -10.224], [-3.111, -0.046, -10.226], [-0.036, 1.813, -9.656], [-3.107, 1.755, -9.66], [-1.52, 4.504, -9.658], [-0.002, 1.792, -7.761], [-3.104, 1.793, -7.763], [-1.555, -0.893, -7.761], [-4.66, 2.688, -7.168], [-1.552, 2.692, -7.168], [-3.108, 0.002, -7.168], [-3.106, 0.001, -5.273], [-0.002, 0.0, -5.273], [-1.553, 2.689, -5.273], [0.001, 1.794, -4.678], [-1.554, 4.482, -4.678], [-3.107, 1.795, -4.677], [0.0, 1.793, -2.781], [-1.553, 4.483, -2.781], [-3.106, 1.793, -2.781], [-3.106, 0.0, -2.193], [0.0, 0.0, -2.193], [-1.553, 2.69, -2.193], [-3.106, 0.0, -0.294], [0.0, 0.0, -0.294], [-1.553, 2.69, -0.294], [0.0, 1.793, 0.294], [-1.553, 4.483, 0.294], [-3.106, 1.793, 0.294], [0.0, 1.793, 2.193], [-1.553, 4.483, 2.193], [-3.106, 1.793, 2.193], [-3.106, 0.0, 2.781], [0.0, 0.0, 2.781], [-1.553, 2.69, 2.781], [-3.106, -0.0, 4.678], [-0.001, 0.001, 4.676], [-1.551, 2.686, 4.682], [0.004, 1.79, 5.276], [-1.552, 4.483, 5.269], [-3.109, 1.793, 5.27], [-1.551, -0.895, 7.164], [-3.113, 1.794, 7.165], [-4.65, -0.904, 7.178], [-1.554, 2.687, 7.745], [-3.097, 0.006, 7.768], [-0.004, 5.37, 7.782], [-1.546, 2.678, 9.624], [-3.092, 0.014, 9.674], [-0.015, 5.368, 9.704], [-4.652, -0.88, 10.265], [-3.09, 1.814, 10.328], [-1.577, 4.44, 10.317], [-2.384, 3.142, 12.529], [-2.408, 0.446, 12.684], [-4.692, 1.778, 12.677], [-4.724, -0.924, 12.748], [-1.631, 1.757, 14.908], [-1.622, 4.469, 14.893], [-3.953, 3.112, 14.919], [-3.958, 0.459, 14.787], [-0.84, 0.429, 17.046], [-3.172, -0.921, 17.058], [-3.17, 1.775, 17.075], [-0.854, 3.116, 17.048], [-1.622, 4.473, 19.25], [-3.947, 0.431, 19.247], [-3.941, 3.115, 19.251], [-1.605, 1.784, 19.254]]}}], "notes_on_the_results": {"notes": ["the search could add or remove atoms at the chemical potentials given, as if from a reservoir, and the interface energy includes what that gained; had the two crystals been their only source, with pure elements left over, the same cells would give 2.67 J/m², or less if those elements reacted in turn"]}, "run_times": ["structure search with the learned potential PET-MAD (78 atoms): 417 s on 16 vCPUs (AMD EPYC).", "r²SCAN relaxation in our DFT code (78 atoms): 182 s on 16 vCPUs (AMD EPYC).", "r²SCAN single point in our DFT code (78 atoms): 298 s on 16 vCPUs (AMD EPYC)."]}